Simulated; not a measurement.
{"what": "the O 1s and Si 2p XPS lines at a defect", "defect": "a dangling bond on Si, backed by two N and one O", "passivant": "OH", "place": "4.1 Å into the amorphous Si₄O₅N₂ from interface 1, Si(001) under Si₄O₅N₂", "stack": "Si₄O₅N₂ on Si(001)", "series": ["XPS lines: one dangling bond's passivants (at H148, a dangling bond on Si, backed by two N and one O) in a stack of Si₄O₅N₂ on Si(001), by the passivant", "XPS lines: OH on the dangling bonds in a stack of Si₄O₅N₂ on Si(001)"], "model": "The clean cell has 236 atoms and is 11.5 × 11.5 Å in the plane. It repeats 18 Å of Si and 11 Å of amorphous Si₄O₅N₂, with no vacuum. In the plane the Si has r²SCAN's lattice constant (a = 5.444 Å). The film is one small, fully bonded network of about 2.4 g/cm³, which stands in for the glass. The channel's atoms with one, two and three bonds to O or N number 4, 4 and 1 at interface 1, and 4, 5 and 3 at interface 2. The cell is one of 48 networks that were annealed by switching bonds under a model of springs, with six H atoms on chosen sorts of site. The learned potential PET-MAD relaxed the lowest, and r²SCAN chose among eight for a low energy, a clean gap, a small field in the channel and a usual density. The cell was aged until 47 anneals and pushes with PET-MAD proposed nothing that r²SCAN put 0.01 eV lower. r²SCAN then relaxed its atoms and its period. A real interface has many local structures, and this is only one.", "method": "XPS binding energies by ΔSCF in VASP 6.6.1, with plane waves to 420 eV and PAW potentials, in the screened hybrid HSE06, the meta-GGA r²SCAN and the GGA PBEsol, each self-consistent. A binding energy is the total energy with one core electron taken from one atom, less the ground state's, with the atoms held. The valence electrons relax about the hole. The hole is spherical and has no spin, and the other core electrons are frozen, so there are no multiplets, spin–orbit splittings, satellites or widths. The structures were relaxed beforehand in our DFT code's HSE06. The runs have the one k-point (¼, ¼, ¼). The electron leaves the cell, and the hole's periodic images are removed by this study's own solution of Komsa and Pasquarello's model, with the layers' calculated optical permittivities. That leaves a lone hole at its nearest interface, with the thick layer on each side going on for ever, and with any layer of under 8.5 Å between them as it is. No layer has free carriers. The defect has the lowest form that a search found near its site, from starts that were built by rule or proposed by learned potentials. It's named as it was built, and its bonds show what it became. Only a few of the added and near atoms have a hole. Most near ones were picked for a bond to an added atom or for the largest change of their potential in our DFT code, so they aren't typical. Each charge has the spin that a search for lower electronic states found in our DFT code, and keeps it with the hole. Of the charges that stayed at the defect, those given are up to three that HSE06 has lowest as the Fermi level crosses the gap of Si, with the one at its top, and the neutral one of a bare O vacancy. None under −4 was tried, and those over +4 only for some impurities and added protons. The defect's own images are removed by that model too, with static permittivities, and its cell is lined up with the clean stack at the far atoms. The PAW files are H, N, O and Si_GW. VASP's warning from BRMIX comes once, as a charged cell's run starts from neutral atoms' densities, and is harmless there. Where mixing didn't settle, a run went on by direct minimisation, and any error from FEXCP is that first try's.", "known_errors": "Against measurements, this study's HSE06 values (r²SCAN's at metals) were off on average by 0.32 eV (28.4%) in 55 shifts of atoms at interfaces or defects (with the right sign in 50 of the 51 of 0.3 eV or more), 0.33 eV (12.1%) in 16 shifts between layers (with the right sign in 16 of the 16 of 0.3 eV or more) and 0.42 eV (42% of a typical shift of 1 eV) in 38 lines counted from another element's or from a metal's Fermi level. Our marks are 25% with nine right signs in ten for each of the first two groups, and 0.5 eV for the third. By those, the first misses. Without GeO₂'s values, whose miss led us to change Ge's PAW file, the first group was 0.29 eV (26.6%) off, and the first misses. 49 more measured values have no calculated one. A measured peak's assignment to a bonding is itself often inferred, and some were measured on another shell, as Ga's and Ge's 3d. Of the shifts in the first two groups, O's 12 were 0.50 eV (32.1%) off; Si's 36 were 0.20 eV (10.8%) off. As a test of the frozen core, HSE06's shifts between gas molecules were set against all-electron ΔSCF in PySCF: O 1s was, on average over 15 shifts, 0.02 eV (1%) off; Si 2p was, on average over 5 shifts, 0.26 eV (12%) too large. In r²SCAN, a cell of twice the area moved six shifts in three clean stacks by up to 0.04 eV (4% of a shift of 1 eV), and a 4 × 4 mesh of k-points by up to 0.01. A shift between two layers includes this model's interface dipole. Its error can only be judged from the band offsets, which have the functional's own error too. Over this study's defects the size checks average 0.02, 0.03 and 0.07 eV at charges 0, ±1 and ±2 (about 9, 3 and 6% of the initial-state changes), though far-reaching forms have none. At ±3 and ±4, where few have one, the correction for the defect's images averages 0.4 eV (25%). No higher charge has one, so those are the least sure. ", "conventions": "A shift is positive where the binding energy is higher, and counts from a layer's mean line in the clean stack: O 1s from that of the amorphous Si₄O₅N₂ and Si 2p from that of the Si. A mean line is that of the layer's regular inner atoms, with their mean initial state and the mean screening of up to three of them. A shift's initial-state part is that of the core's Kohn–Sham level in the ground state, and its final-state part is the rest, which comes from how the hole is screened. Each binding energy is calculated as a difference from the same line in a gas, and put on an absolute scale by the measured O 1s at 539.9 eV in H₂O (as given in Huang, J. Chem. Theory Comput., 20, 7990, 2024) and Si 2p at 107.3 eV in SiH₄ (as given in Ozaki, arXiv:1607.05544, 2016). A shift uses no measured value. The valence edge of Si is its bulk's, at the layer's middle in the clean stack, in each functional's own bands, and a crystal's includes spin–orbit coupling. Its distance from this cell's last filled level is our DFT code's, with r²SCAN's for PBEsol. A measurement from the Fermi level is higher by that level's height over the edge. An IAO charge is an atom's charge in our DFT code's intrinsic atomic orbitals, in HSE06, without the hole. Atoms keep their numbers in the clean stack. A depth counts from the plane that divides two layers, which an interface's own atoms can lie on either side of. Both interfaces are Si(001) under Si₄O₅N₂. Added atoms follow the last. A change is an atom's binding energy with the defect, less its own in the clean stack. Places in Å count from the defect's centre, with z across the layers.", "mean_lines_of_the_clean_stack": [{"line": "Si 2p", "layer": "Si", "inner_atoms": 81, "of_which_a_hole_counts_in_the_mean": 1, "shift_eV": "the zero", "Si 2p binding energy from the valence edge of Si, eV": {"HSE06": 99.16, "r²SCAN": 99.3, "PBEsol": 99.62}, "standard_deviation_of_their_initial_state_shifts_in_PBEsol_eV": 0.12, "slope_of_the_layer's_initial_state_shifts_along_z_in_PBEsol_eV_per_nm": 0.03, "part of the line that is screening by the other layers, in the continuum model, eV": 0.02}, {"line": "Si 2p", "layer": "amorphous Si₄O₅N₂", "inner_atoms": 14, "of_which_a_hole_counts_in_the_mean": 3, "shift_eV": {"HSE06": 3.64, "r²SCAN": 3.76, "PBEsol": 3.39}, "Si 2p binding energy from the valence edge of Si, eV": {"HSE06": 102.8, "r²SCAN": 103.06, "PBEsol": 103.01}, "standard_deviation_of_their_initial_state_shifts_in_PBEsol_eV": 0.24, "slope_of_the_layer's_initial_state_shifts_along_z_in_PBEsol_eV_per_nm": -0.26, "part of the line that is screening by the other layers, in the continuum model, eV": -0.2}, {"line": "O 1s", "layer": "amorphous Si₄O₅N₂", "inner_atoms": 17, "of_which_a_hole_counts_in_the_mean": 3, "shift_eV": "the zero", "O 1s binding energy from the valence edge of Si, eV": {"HSE06": 532.01, "r²SCAN": 532.35, "PBEsol": 532.5}, "standard_deviation_of_their_initial_state_shifts_in_PBEsol_eV": 0.14, "slope_of_the_layer's_initial_state_shifts_along_z_in_PBEsol_eV_per_nm": -0.26, "part of the line that is screening by the other layers, in the continuum model, eV": -0.19}], "the_same_atoms_in_the_clean_stack": [{"atom": "Si147", "place": "4.1 Å into the amorphous Si₄O₅N₂ from interface 1", "bonds_angstrom": {"H148": 1.465, "O186": 1.631, "N140": 1.717, "N132": 1.801}, "iao_charge": 1.41, "Si 2p shift, eV": {"HSE06": 2.88, "r²SCAN": 2.97, "PBEsol": 2.64}, "parts_of_PBEsol's_shift_eV": {"initial_state": 1.01, "final_state": 1.63}}, {"atom": "O209", "place": "4.5 Å into the amorphous Si₄O₅N₂ from interface 2", "bonds_angstrom": {"Si183": 1.631, "Si155": 1.632}, "bond_angles_degrees": [154], "iao_charge": -0.92, "O 1s shift, eV": {"HSE06": 0.14, "r²SCAN": 0.13, "PBEsol": 0.15}, "parts_of_PBEsol's_shift_eV": {"initial_state": 0.13, "final_state": 0.02}}], "with_the_defect": [{"charge": "0", "net_spin_moment_mu_B": 0, "Fermi levels at which our DFT code's HSE06 has it lowest of the charges that stayed at the defect, in eV over the valence edge of Si where that layer comes nearest, in a gap of 1.13 eV": [0.0, 1.13], "place": "4.2 Å into the amorphous Si₄O₅N₂ from interface 1", "new_bonds_angstrom": {"Si147–O237": 1.63, "O237–H238": 0.96}, "atoms_with_a_hole": [{"atom": "O237", "which": "added", "place": "4.0 Å into the amorphous Si₄O₅N₂ from interface 1", "bonds_angstrom": {"H238": 0.958, "Si147": 1.633}, "bond_angles_degrees": [115], "iao_charge": -0.85, "O 1s shift, eV": {"HSE06": -0.04, "r²SCAN": -0.04, "PBEsol": -0.1}, "parts_of_PBEsol's_shift_eV": {"initial_state": -0.21, "final_state": 0.11}}, {"atom": "Si147", "which": "bonded to the added O", "place": "4.1 Å into the amorphous Si₄O₅N₂ from interface 1", "bonds_angstrom": {"O186": 1.63, "O237": 1.633, "N140": 1.711, "N132": 1.782}, "iao_charge": 1.67, "Si 2p shift, eV": {"HSE06": 3.47, "r²SCAN": 3.57, "PBEsol": 3.19}, "parts_of_PBEsol's_shift_eV": {"initial_state": 1.45, "final_state": 1.74}, "change_eV": {"HSE06": 0.59, "r²SCAN": 0.59, "PBEsol": 0.55}, "parts_of_PBEsol's_change_eV": {"initial_state": 0.44, "final_state": 0.11}}, {"atom": "O209", "which": "2.5 Å from the defect's centre", "place": "4.4 Å into the amorphous Si₄O₅N₂ from interface 2", "bonds_angstrom": {"Si183": 1.642, "Si155": 1.647}, "bond_angles_degrees": [153], "iao_charge": -0.91, "O 1s shift, eV": {"HSE06": 0.35, "r²SCAN": 0.34, "PBEsol": 0.36}, "parts_of_PBEsol's_shift_eV": {"initial_state": 0.4, "final_state": -0.04}, "change_eV": {"HSE06": 0.21, "r²SCAN": 0.21, "PBEsol": 0.21}, "parts_of_PBEsol's_change_eV": {"initial_state": 0.26, "final_state": -0.05}}], "near_atoms_angstrom": {"O237": [-0.41, -0.16, -0.24], "H238": [-0.29, -0.87, 0.4], "Si147": [0.7, 1.03, -0.15], "O186": [0.76, 1.39, 1.43], "N140": [2.19, 0.58, -0.87], "O209": [-0.68, -0.7, 2.25], "N132": [0.3, 1.94, -1.64], "Si183": [0.4, 0.44, 2.74], "N139": [0.42, -0.67, -2.72], "Si163": [1.37, 0.74, -2.43], "Si118": [-1.31, -0.62, -2.82], "Si155": [-2.21, -1.26, 2.02], "O212": [-2.66, -1.8, 0.53], "N134": [-2.13, 0.94, -2.29], "Si180": [-1.25, 2.47, -2.18], "O215": [2.23, -2.4, -1.41], "N129": [-1.95, -2.13, -2.11], "O198": [1.72, -0.33, 3.25], "Si160": [1.27, -2.18, -2.7], "Si171": [-3.25, -1.94, -1.0], "Si167": [3.87, 0.61, -0.97]}, "PBEsol's initial-state changes of the near atoms' lines, with no hole, eV": {"Si147 2p": 0.44, "O186 1s": 0.13, "N140 1s": 0.01, "O209 1s": 0.26, "N132 1s": 0.04, "Si183 2p": 0.17, "N139 1s": -0.14, "Si163 2p": 0.03, "Si118 2p": 0.03, "Si155 2p": 0.13, "O212 1s": 0.07, "N134 1s": -0.13, "Si180 2p": -0.03, "O215 1s": 0.02, "N129 1s": 0.01, "O198 1s": 0.09, "Si160 2p": -0.01, "Si171 2p": 0.03, "Si167 2p": 0.0}}], "agreement_of_the_functionals_on_the_changes": {"margin": 0.1, "all methods": {"on_each_atom's_sign": {"agree": 2, "disagree": 0}, "on_each_pair's_order": {"agree": 1, "disagree": 0}}, "r²SCAN against HSE06": {"on_each_atom's_sign": {"agree": 2, "disagree": 0}, "on_each_pair's_order": {"agree": 1, "disagree": 0}, "mean_difference": 0.0, "mean_absolute_difference_as_percent_of_the_mean_size": 0.0, "mean_absolute_difference_in_changes_between_atoms_as_percent_of_their_mean_size": 0.0}, "PBEsol against HSE06": {"on_each_atom's_sign": {"agree": 2, "disagree": 0}, "on_each_pair's_order": {"agree": 1, "disagree": 0}, "mean_difference": -0.02, "mean_absolute_difference_as_percent_of_the_mean_size": 5.0, "mean_absolute_difference_in_changes_between_atoms_as_percent_of_their_mean_size": 10.5}}, "median minutes for one hole on 32 CPUs, with each functional starting from the last one's orbitals": {"PBEsol": 3.3, "r²SCAN": 4.4, "HSE06": 17.4}, "run_times": ["single points of the ground state in VASP, in PBEsol, then r²SCAN, then HSE06, 2 runs (236 to 237 atoms): 1,782 to 1,839 s each on 32 vCPUs (AMD EPYC, Intel Xeon).", "single points with a core hole in VASP, in PBEsol, then r²SCAN, then HSE06, 11 runs (236 to 237 atoms): 923 to 1,903 s each on 32 vCPUs (AMD EPYC, Intel Xeon)."]}